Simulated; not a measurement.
{"material": "amorphous Y₀.₇Hf₀.₃O₁.₆₅ on 4H-SiC", "family": "amorphous insulators on GaN and silicon carbide", "design": {"channel": "4H-SiC", "host": "Y", "guest": "Hf", "share": 0.3, "nitrogen": 0}, "what": "band alignment of amorphous Y₀.₇Hf₀.₃O₁.₆₅ on 4H-SiC(0001)", "method": "The line-up is the mean of 10 stacks in r²SCAN, and the insulator's edges are the median of 6 vibrating cells in dielectric-dependent PBE0. All were quenched with the learned potential PET-MAD. The channel's edges are HSE06's, with spin–orbit coupling. The code is our DFT code, but for the channel's lattice and spin–orbit shift and the permittivity, which are VASP's. The interfaces are abrupt, with no interlayer. A stack has a gap if r²SCAN gives it over 0.3 eV at its one k-point. The others are averaged in, and the barriers are unsound if they are the majority. The optical permittivity is from r²SCAN in VASP.", "check_against_measurements": {"summary": "Barriers for holes were compared with 18 photoemission values from three groups, mostly of simple oxides on GaN. A change of insulator within one group's values was 0.63 eV off, against 1.03 eV for predicting no change, but among the metal oxides alone it was hardly better than predicting no change. Barriers for electrons failed the same check (1.6 eV off, no better than no change), and oxynitrides, the interface's own dipole and the other properties are unchecked.", "properties": {"barrier for holes": {"bar": "missed, with an error in a change of 0.63 eV, where 0.5 was allowed and predicting no change gives 1.03", "least_change_taken_as_resolved": "0.65 eV"}}, "failed": {"barrier for electrons": "an error in a change of 1.63 eV, against a bar of 0.50 and 1.60 for predicting no change"}}, "known_limit": "Against 12 measured cases on GaN and SiC, ten of this method's conduction edges were within about 0.8 eV, as often high as low. MgO's was about 3 eV too low, and that of an oxide of Al and Ti 1.5 eV too high. So a change in the barrier for electrons between insulators was no better than predicting none.", "caveats": ["By our own rule, a cell is partly crystallised if its cations' strongest Bragg peak is over half a perfect crystal's. Glassy ones have 0.15 to 0.4 of it, and some lie between.", "The hybrid's gaps of these glasses can miss those of real films by about 2 eV either way. Silica's is 9.9 eV against a measured 8.9 (Afanas'ev and Stesmans, 2000), and MgO's barriers on GaN are 2.3 eV for holes and 0.1 for electrons, against a measured 1.2 and 2.8 (Supardan and colleagues, 2019)."], "percent_of_stacks_with_a_gap": 100.0, "channel_gap_ev": 3.137, "values": {"electron_barrier_ev": 0.219, "hole_barrier_ev": 2.538, "insulator_gap_ev": 5.894, "density_g_cm3": 6.25, "optical_permittivity": 3.894}, "standard_errors_of_sampling": {"electron_barrier_ev": 0.173, "hole_barrier_ev": 0.134, "insulator_gap_ev": 0.127, "density_g_cm3": 0.062, "optical_permittivity": 0.026}, "partly_crystallised_but_counted_with_the_rest": {"stacks": "2 of 10", "cells_of_the_glass": "0 of 6"}, "definitions": "The barrier for holes is the channel's valence edge less the insulator's, and that for electrons is the insulator's conduction edge less the channel's. By our own rule, the glass's valence edge passes over one filled level for every 20 anions, which in oxides usually puts it 0.2 to 0.7 eV under the highest, and with nitrogen can put it further. Its conduction edge passes over up to as many empty levels that are spread over fewer than ten atoms.", "run_times": ["r²SCAN and HSE06 on the channel's crystal in our DFT code (8 atoms): 8 s on 16 vCPUs (Intel Xeon).", "melt, quench and vibrations of the glass with PET-MAD, 6 runs (98 atoms): 1,055 to 2,148 s each on 4 vCPUs (AMD EPYC, Intel Xeon).", "r²SCAN relaxation of the glass in our DFT code, 6 runs (98 atoms): 150 to 453 s each on 16 vCPUs (AMD EPYC, Intel Xeon).", "levels of the glass in our DFT code, once with HSE06 and twice with dielectric-dependent PBE0, 6 runs (98 atoms): 297 to 705 s each on 16 vCPUs (AMD EPYC, Intel Xeon).", "melt and quench of the insulator on the channel with PET-MAD, 10 runs (270 atoms): 966 to 1,802 s each on 16 vCPUs (AMD EPYC, Intel Xeon).", "r²SCAN relaxation of the stack in our DFT code, 10 runs (366 atoms): 234 to 799 s each on 16 vCPUs (AMD EPYC, Intel Xeon)."]}